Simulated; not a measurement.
{"material": "amorphous Si₉₀Sr₁₀ oxide", "nominal_atomic_percent": {"O": 65.52, "Si": 31.03, "Sr": 3.45}, "how_its_cells_were_made": "The learned potential PET-MAD-S 1.6 cooled 6 melts of about 100 atoms (starting temperature 4200 to 4500 K) at 91 to 99 K/ps, with its pressure corrected to DFT's, to 45% of their starting temperature, and then to 300 K in a few ps. VASP, in r²SCAN+rVV10 without spin, then relaxed each glass's atoms and volume at 0 K. Springs kept the hot anions from pairing. So fast a quench leaves more disorder than a real glass has, and the composition may really crystallise or unmix.", "cell": "Number 4 of 6. One cell's values scatter about the glass's.", "atoms_in_the_cell": {"O": 66, "Si": 31, "Sr": 4}, "structure": {"method": "A learned potential's quench, last relaxed in r²SCAN+rVV10 by our DFT code.", "cubic_cell_side_angstrom": 11.656, "positions_angstrom": {"O": [[0.44, 4.35, 6.54], [2.78, 3.74, 7.52], [4.14, 10.58, 7.91], [10.59, 2.3, 5.82], [2.59, 0.69, 2.7], [9.14, 8.95, 1.24], [8.52, 3.15, 9.2], [8.19, 6.62, 0.39], [4.99, 10.04, 1.04], [4.8, 2.14, 7.28], [4.23, 5.54, 3.55], [6.34, 0.48, 1.67], [4.43, 3.52, 5.12], [2.32, 6.21, 7.21], [1.71, 8.18, 3.73], [2.58, 1.12, 8.11], [10.49, 7.36, 11.15], [0.48, 7.73, 1.48], [3.57, 8.16, 8.6], [1.68, 10.6, 8.99], [8.23, 8.74, 10.46], [4.74, 10.98, 3.48], [8.54, 0.64, 5.38], [5.94, 9.39, 9.34], [10.63, 3.01, 10.97], [10.96, 2.69, 8.36], [3.57, 1.05, 5.14], [0.92, 4.88, 9.08], [5.85, 3.55, 2.88], [8.12, 4.79, 2.31], [5.96, 6.09, 1.56], [2.35, 10.54, 4.6], [7.13, 11.14, 10.99], [3.71, 8.05, 11.47], [8.25, 10.61, 8.65], [10.29, 11.62, 7.16], [3.38, 5.82, 1.1], [5.69, 1.73, 11.15], [3.23, 3.21, 2.75], [4.3, 7.94, 2.39], [0.05, 9.39, 5.28], [0.09, 10.02, 2.71], [0.78, 9.06, 10.87], [5.54, 8.36, 6.89], [9.42, 9.48, 3.82], [2.4, 8.58, 6.3], [6.89, 4.85, 8.09], [6.93, 5.15, 4.7], [1.53, 6.53, 11.11], [8.19, 1.81, 0.35], [3.86, 2.72, 9.72], [0.91, 8.15, 8.42], [10.76, 10.02, 9.13], [6.1, 1.46, 5.05], [10.83, 0.04, 4.5], [3.15, 1.99, 0.44], [3.7, 0.12, 10.25], [7.63, 2.69, 6.73], [0.9, 2.56, 1.61], [8.13, 2.83, 4.03], [7.92, 7.41, 2.91], [3.98, 5.6, 10.24], [9.48, 4.42, 7.08], [7.06, 9.87, 2.74], [2.42, 9.57, 1.57], [9.81, 0.81, 9.65]], "Si": [[7.62, 1.94, 5.31], [1.55, 4.83, 7.67], [1.65, 9.15, 5.03], [6.95, 0.87, 0.2], [7.24, 4.13, 3.57], [0.6, 9.47, 9.32], [8.09, 3.86, 7.76], [3.85, 8.93, 1.16], [3.06, 11.37, 8.79], [1.18, 8.88, 2.36], [7.56, 6.26, 1.84], [0.4, 7.63, 11.52], [10.81, 3.48, 6.95], [9.96, 2.44, 9.64], [9.04, 7.96, 11.6], [9.77, 11.2, 8.64], [5.79, 10.76, 2.27], [3.33, 11.63, 3.95], [8.38, 8.96, 2.69], [10.11, 0.75, 5.77], [3.46, 2.46, 8.14], [4.46, 6.36, 2.18], [2.3, 7.75, 7.69], [4.42, 3.92, 3.55], [7.35, 9.99, 9.86], [4.11, 1.55, 10.87], [3.2, 6.51, 11.25], [10.88, 10.13, 4.09], [2.38, 2.09, 1.93], [4.73, 2.01, 5.67], [4.88, 9.09, 8.11]], "Sr": [[5.53, 6.07, 6.35], [10.02, 2.54, 1.58], [6.04, 4.37, 10.3], [1.25, 3.83, 11.05]]}}, "density": {"method": "The volume that VASP's r²SCAN+rVV10 gave after the learned potential's quench.", "known_error": "It was 4% from the measured density (root mean square) in 45 oxide glasses and dense films.", "g_per_cm3": 2.39}, "thermal_conductivity": {"method": "Calculated by the harmonic theory of Allen and Feldman, in r²SCAN+rVV10 without spin, by our plane-wave PAW DFT code. That relaxed the cell's atoms again at its volume, to 0.003 eV/Å, and found its force constants by perturbation theory, at 500 eV and Γ. They were interpolated to 4×4×4 wavevectors, with the long-ranged forces of the Born charges. A mode's diffusivity sums its couplings to the others by the heat flux, and we gave that sum's delta function a Gaussian's standard deviation of 1.4 meV, which is four spacings of the lower half of the modes. The modes have Bose–Einstein statistics, and the structure is frozen at every temperature. Anharmonicity, the long free paths of sound waves, any electrons' heat and a film's interfaces are left out.", "known_error": "It usually reads low, and it failed its check on films. For about 55 bulk oxide glasses at room temperature, it gave a median 0.8 of the measured value, and 0.65 to 1.1 for eight in ten. About a quarter of those were measured as diffusivities, which we multiplied by our own heat capacities. For 19 oxide and nitride films the median was 0.8 too, but that range was 0.5 to 1.6, and it predicted the changes between one laboratory's films no better than assuming none. In–Zn and In–Ga–Zn oxides read 0.45 to 0.75, and no oxide of Hf or Zr could be checked. Other temperatures are nearly unchecked, and the cold values can be much lower still, as Si₃N₄'s was at 100 K.", "at_300_k_w_per_m_k": 0.755, "along_x_y_and_z_at_300_k_w_per_m_k": [0.884, 0.71, 0.672], "by_temperature_w_per_m_k": {"100 K": 0.389, "150 K": 0.53, "200 K": 0.629, "250 K": 0.701, "300 K": 0.755, "400 K": 0.832, "500 K": 0.88, "600 K": 0.912}}, "dielectric_response": {"method": "Perturbation theory in r²SCAN+rVV10 by our DFT code, on a shifted 2×2×2 mesh, with the ions' part from the harmonic modes at Γ. One soft mode can dominate that part in a cell.", "known_error": "These weren't themselves checked against measurements. In 356 oxide cells both constants were a median 2% above those of a method in VASP, whose static constant erred by about 25% against measured oxides. That one was 1.6 to 1.8 times too high for five of nine films with much La or Zr, and only 0.4 to 0.6 of the four highest measured constants, those of Nb₂O₅, SrTa₂O₆, LaLuO₃ and a bismuth borate.", "electronic_dielectric_constant": 2.18, "static_dielectric_constant": 4.97, "mean_born_charges_e": {"O": -1.62, "Si": 3.13, "Sr": 2.41}}, "run_times": ["r²SCAN+rVV10 relaxation, perturbation theory with a field and Allen–Feldman sums in our DFT code (101 atoms): 487 s on 16 vCPUs (AMD EPYC)."]}